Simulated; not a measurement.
{"material": "amorphous Hf₃₅Ta₂₄Si₂₂La₁₉ oxide", "family": "amorphous high-κ oxides", "design": {"base": "Hf", "second": "Si", "second_percent": 22, "third": "La", "third_percent": 19, "fourth": "Ta", "fourth_percent": 24, "nitrogen": 0}, "nominal_atomic_percent": {"Hf": 11.57, "La": 6.28, "O": 66.94, "Si": 7.27, "Ta": 7.93}, "method": "The learned potential PET-MAD-S 1.6 cooled 6 melts of about 99 atoms (starting temperature 4400 to 4500 K) at 97 to 99 K/ps, with its pressure corrected to DFT's, to 45% of their starting temperature, and then to 300 K in a few ps. r²SCAN+rVV10 then relaxed each glass's atoms and volume at 0 K. Springs kept the hot anions from pairing. So fast a quench leaves more disorder than a real glass has, and the composition may really crystallise or unmix. VASP then calculated the cells in r²SCAN+rVV10 at one k-point, without spin. A cell counts as relaxed if no force is over 0.15 eV/Å. A learned potential proposes how the ions follow a strain or a field, and directions in which it slides are pinned. That can leave one cell's modulus a fifth too high. The moduli are Voigt's averages, an upper bound. Neighbours are counted within 1.32 times the cation's usual distance to its three nearest anions, and their means are over the cations. The mean bond length averages each kind of bond's median. The formation energy is from the elements' crystals and molecules, whose runs had their own cutoff and k-meshes, with no correction. The electrons' responses are plain r²SCAN's. The spectrum is of independent electrons on a finer mesh, with the empty bands raised by HSE06's shift. Tauc's line is fitted where α is 30,000 to 200,000 per cm, and no gap is given where it ends well below the cells' lowest transitions. The index is at 633 nm, from ε∞ in a finite field, with that spectrum's dispersion.", "check_against_measurements": {"summary": "Against measurements on dense films and bulk glasses of oxides and oxynitrides, this method's mean error, and its root-mean-square error in a change, were: density 1% low and 5% (45 cases); Young's modulus 18% low and 21% (29 cases); index 1% high and 3% (34 cases); dielectric constant κ 3% low and 37% (76 cases); Tauc gap 13% low and 23% (31 cases, and 1 with no value). Over amorphous materials of all sorts, they were 1% high and 2% for 50 bond lengths, and 1% high and 13% for 53 coordination numbers. No formation energy or thermal conductivity was compared.", "properties": {"density": {"bar": "met", "least_change_taken_as_resolved": "12%"}, "Young's modulus": {"bar": "missed, with an error in a change of 21% (23% among films), against a bar of 11% and 64% for predicting no change", "least_change_taken_as_resolved": "26%"}, "refractive index": {"bar": "missed, with an error in a change of 4.1% among films, against a bar of 3.5% and 19% for predicting no change", "least_change_taken_as_resolved": "7%"}, "dielectric constant κ": {"bar": "missed, with an error in a change of 37% (45% among films), against a bar of 15% and 90% for predicting no change", "least_change_taken_as_resolved": "57%"}, "Tauc gap": {"bar": "missed, with an error in a change of 23%, against a bar of 9% and 39% for predicting no change", "least_change_taken_as_resolved": "26%"}, "mean bond length": {"bar": "missed, with an error in a change of 2.7% among films, against a bar of 2% and 22% for predicting no change", "least_change_taken_as_resolved": "4%"}, "mean coordination number": {"bar": "missed, with an error in a change of 13% (15% among films), against a bar of 10% and 69% for predicting no change", "least_change_taken_as_resolved": "17%"}}}, "density_g_per_cm3": {"mean": 6.971, "standard_error": 0.051, "cells": 6}, "youngs_modulus_gpa": {"mean": 97.453, "standard_error": 4.233, "cells": 5}, "refractive_index": {"mean": 1.956, "standard_error": 0.005, "cells": 4}, "static_dielectric_constant": {"mean": 15.626, "standard_error": 0.38, "cells": 4}, "tauc_gap_ev": {"mean": 5.235, "standard_error": 0.069, "cells": 4}, "mean_coordination": {"mean": 5.837, "standard_error": 0.032, "cells": 6}, "mean_bond_length_angstrom": {"mean": 2.104, "standard_error": 0.004, "cells": 6}, "formation_energy_ev_per_atom": {"mean": -3.405, "standard_error": 0.01, "cells": 6}, "reuss_lower_bound_on_youngs_modulus_gpa": 84.962, "neighbours": {"Hf": {"O": {"number": 6.174, "median_distance_angstrom": 2.099}}, "La": {"O": {"number": 7.568, "median_distance_angstrom": 2.534}}, "O": {"Hf": {"number": 1.073, "median_distance_angstrom": 2.099}, "La": {"number": 0.705, "median_distance_angstrom": 2.534}, "Si": {"number": 0.433, "median_distance_angstrom": 1.628}, "Ta": {"number": 0.67, "median_distance_angstrom": 1.966}}, "Si": {"O": {"number": 4.0, "median_distance_angstrom": 1.628}}, "Ta": {"O": {"number": 5.66, "median_distance_angstrom": 1.966}}}, "spectrum": {"note": "Near and below the gap it includes the defect states that so fast a quench leaves.", "photon_energy_ev": [4.2, 4.7, 5.2, 5.7, 6.2, 6.7, 7.2, 7.7, 8.2], "epsilon_2": [0.0, 0.001, 0.043, 0.319, 1.192, 2.544, 3.441, 3.912, 4.041]}, "notes_on_the_results": {"remarks": ["Cell 5 gave no elastic constants. They came out unstable, which this method's noise can cause.", "HSE06's highest filled and lowest empty levels at Γ, which may be a defect's, lie 5.27, 4.92, 4.74, 4.77 eV apart in the cells. It puts the six levels on each side of the gap 1.11 eV further apart, on average, than r²SCAN does.", "Tauc's line is fitted to the cells' mean r²SCAN spectrum of independent electrons, raised by that much, where α is 30,000 to 200,000 cm⁻¹. α first reaches 10,000 cm⁻¹ at 5.35 eV and 100,000 cm⁻¹ at 6.05 eV.", "The cells' own indices are 1.955, 1.951, 1.948, 1.972, and those cells' mean density is 6.916 g/cm³."]}, "run_times": ["melt and quench on the learned potential PET-MAD-S 1.6 (with VASP's single points, to correct its pressure), 6 runs (97 to 102 atoms): 10,014 to 11,877 s each on 4 vCPUs (AMD EPYC).", "r²SCAN+rVV10 relaxation in VASP, 6 runs (97 to 102 atoms): 591 to 5,777 s each on 16 vCPUs (AMD EPYC, Intel Xeon).", "r²SCAN response to a field in VASP, 4 runs (97 to 102 atoms): 2,281 to 3,308 s each on 16 vCPUs (AMD EPYC).", "r²SCAN+rVV10 force constants in VASP, 4 runs (97 to 102 atoms): 894 to 2,264 s each on 16 vCPUs (AMD EPYC, Intel Xeon).", "r²SCAN+rVV10 elastic constants in VASP, 5 runs (97 to 102 atoms): 1,307 to 1,765 s each on 16 vCPUs (AMD EPYC, Intel Xeon).", "HSE06 levels in VASP, 4 runs (97 to 102 atoms): 283 to 408 s each on 16 vCPUs (AMD EPYC, Intel Xeon).", "r²SCAN optical spectrum in VASP, 4 runs (97 to 102 atoms): 798 to 1,266 s each on 16 vCPUs (AMD EPYC, Intel Xeon).", "r²SCAN+rVV10 elastic constants in VASP, with no result: 1,466 s on 16 vCPUs (Intel Xeon)."]}